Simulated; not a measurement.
{"series": "Core levels after adsorption of ethyl compounds, EtX, on bare InP(110)", "what_changes": "the head group X", "about": "These values are gathered from the members' own records, and the series may have further members that aren't given here. A pair of members is compared in the methods that have both. The methods disagree on it if two put it in opposite orders, each by more than any stated margin, and it's otherwise too close to tell if one is within that margin. Signs are counted likewise. A percentage is null where the mean size is within the margin. Agreement between methods doesn't show that they're right.", "quantities": [{"quantity": "shift of the named atom's line from the free molecule's, in eV", "methods_and_checks": ["Plane-wave PAW DFT in VASP 6.6.1, as the difference of total energies with and without a core hole, corrected on a surface for the hole's periodic images. Each functional takes the same structure, which r²SCAN+rVV10 in our DFT code relaxed, mostly from a learned potential's proposal. Each element's binding energies are tied to one measured line, so the functionals' agreement on their size shows little, and it's their changes between members that test them. The runs have a frozen core, and on our test molecules r²SCAN's 2p shifts of Al, Si, P and S were on average 6 to 7% larger than all-electron PySCF's, by up to 0.6 eV, and some metals' were off by as large a share or more. A small shift whose initial- and final-state parts nearly cancel can be off by a larger one. A member with unlike atoms of an element gives the sort that its note names. Unless the quantity names an element, that atom can be of another element from one member to the next, as the one that binds comes first. Outside metals each face has its own zero, its vacuum level, so a change of binding energy between faces includes that of their potentials, and spectra wouldn't show it as it stands. Members can differ in their site and coverage, and their own records have the known errors."], "members": [{"member": "EtOH", "note": "1s of O in EtOH, bonded to H and C, and to In of the surface; counted from free EtOH's O bonded to H and C; its sort is unchecked against measurements", "r²SCAN": -0.7, "HSE06": -0.72, "PBEsol": -0.81}, {"member": "EtSH", "note": "2p3/2 of S in EtSH, bonded to H and C, and to In of the surface; counted from free EtSH's S bonded to H and C; its sort is unchecked against measurements", "r²SCAN": -0.51, "HSE06": -0.5, "PBEsol": -0.62}], "agreement": {"margin": 0.1, "all methods": {"on_each_member's_sign": {"agree": 2, "disagree": 0}, "on_each_pair's_order": {"agree": 1, "disagree": 0}}, "HSE06 against r²SCAN": {"on_each_member's_sign": {"agree": 2, "disagree": 0}, "on_each_pair's_order": {"agree": 1, "disagree": 0}, "mean_difference": -0.005, "mean_absolute_difference_as_percent_of_the_mean_size": 2.5, "mean_absolute_difference_in_changes_between_members_as_percent_of_their_mean_size": 15.8}, "PBEsol against r²SCAN": {"on_each_member's_sign": {"agree": 2, "disagree": 0}, "on_each_pair's_order": {"agree": 1, "disagree": 0}, "mean_difference": -0.11, "mean_absolute_difference_as_percent_of_the_mean_size": 18.2, "mean_absolute_difference_in_changes_between_members_as_percent_of_their_mean_size": 0.0}}}, {"quantity": "C 1s binding energy from the clean face's vacuum level, in eV", "methods_and_checks": ["Plane-wave PAW DFT in VASP 6.6.1, as the difference of total energies with and without a core hole, corrected on a surface for the hole's periodic images. Each functional takes the same structure, which r²SCAN+rVV10 in our DFT code relaxed, mostly from a learned potential's proposal. Each element's binding energies are tied to one measured line, so the functionals' agreement on their size shows little, and it's their changes between members that test them. The runs have a frozen core, and on our test molecules r²SCAN's 2p shifts of Al, Si, P and S were on average 6 to 7% larger than all-electron PySCF's, by up to 0.6 eV, and some metals' were off by as large a share or more. A small shift whose initial- and final-state parts nearly cancel can be off by a larger one. A member with unlike atoms of an element gives the sort that its note names. Unless the quantity names an element, that atom can be of another element from one member to the next, as the one that binds comes first. Outside metals each face has its own zero, its vacuum level, so a change of binding energy between faces includes that of their potentials, and spectra wouldn't show it as it stands. Members can differ in their site and coverage, and their own records have the known errors."], "members": [{"member": "EtOH", "note": "1s of C in EtOH, bonded to 2 H, O and C; its sort is unchecked against measurements", "r²SCAN": 291.79, "HSE06": 291.82, "PBEsol": 291.7}, {"member": "EtSH", "note": "1s of C in EtSH, bonded to 2 H, C and S; its sort is unchecked against measurements", "r²SCAN": 290.76, "HSE06": 290.79, "PBEsol": 290.7}], "agreement": {"margin": 0.1, "all methods": {"on_each_member's_sign": {"agree": 2, "disagree": 0}, "on_each_pair's_order": {"agree": 1, "disagree": 0}}, "HSE06 against r²SCAN": {"on_each_member's_sign": {"agree": 2, "disagree": 0}, "on_each_pair's_order": {"agree": 1, "disagree": 0}, "mean_difference": 0.03, "mean_absolute_difference_as_percent_of_the_mean_size": 0.0, "mean_absolute_difference_in_changes_between_members_as_percent_of_their_mean_size": 0.0}, "PBEsol against r²SCAN": {"on_each_member's_sign": {"agree": 2, "disagree": 0}, "on_each_pair's_order": {"agree": 1, "disagree": 0}, "mean_difference": -0.075, "mean_absolute_difference_as_percent_of_the_mean_size": 0.0, "mean_absolute_difference_in_changes_between_members_as_percent_of_their_mean_size": 2.9}}}, {"quantity": "shift from the substrate's own line, of a surface atom that the species has changed, in eV", "methods_and_checks": ["Plane-wave PAW DFT in VASP 6.6.1, as the difference of total energies with and without a core hole, corrected on a surface for the hole's periodic images. Each functional takes the same structure, which r²SCAN+rVV10 in our DFT code relaxed, mostly from a learned potential's proposal. Each element's binding energies are tied to one measured line, so the functionals' agreement on their size shows little, and it's their changes between members that test them. The runs have a frozen core, and on our test molecules r²SCAN's 2p shifts of Al, Si, P and S were on average 6 to 7% larger than all-electron PySCF's, by up to 0.6 eV, and some metals' were off by as large a share or more. A small shift whose initial- and final-state parts nearly cancel can be off by a larger one. A member with unlike atoms of an element gives the sort that its note names. Unless the quantity names an element, that atom can be of another element from one member to the next, as the one that binds comes first. Outside metals each face has its own zero, its vacuum level, so a change of binding energy between faces includes that of their potentials, and spectra wouldn't show it as it stands. Members can differ in their site and coverage, and their own records have the known errors."], "members": [{"member": "EtOH", "note": "3d5/2 of surface In bonded to 3 P, and to O of the species; its sort is unchecked against measurements", "r²SCAN": 0.11, "HSE06": 0.11, "PBEsol": 0.09}, {"member": "EtSH", "note": "3d5/2 of surface In bonded to 3 P, and to S of the species; its sort is unchecked against measurements", "r²SCAN": 0.08, "HSE06": 0.1, "PBEsol": 0.08}], "agreement": {"margin": 0.1, "all methods": {"on_each_member's_sign": {"agree": 0, "disagree": 0, "too_close_to_tell": 2}, "on_each_pair's_order": {"agree": 0, "disagree": 0, "too_close_to_tell": 1}}, "HSE06 against r²SCAN": {"on_each_member's_sign": {"agree": 1, "disagree": 0, "too_close_to_tell": 1}, "on_each_pair's_order": {"agree": 0, "disagree": 0, "too_close_to_tell": 1}, "mean_difference": 0.01, "mean_absolute_difference_as_percent_of_the_mean_size": null, "mean_absolute_difference_in_changes_between_members_as_percent_of_their_mean_size": null}, "PBEsol against r²SCAN": {"on_each_member's_sign": {"agree": 0, "disagree": 0, "too_close_to_tell": 2}, "on_each_pair's_order": {"agree": 0, "disagree": 0, "too_close_to_tell": 1}, "mean_difference": -0.01, "mean_absolute_difference_as_percent_of_the_mean_size": null, "mean_absolute_difference_in_changes_between_members_as_percent_of_their_mean_size": null}}}]}